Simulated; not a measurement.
{"formula": "Cs4Y3ScSe8", "space_group": "R-3m", "property": "refractive index and optical absorption", "method": {"name": "r²SCAN+rVV10 by independent particles, moved to HSE06's gap, without excitons, local fields, phonons or spin–orbit coupling", "program": "dft", "known_error": "In our tests on 54 crystals with direct gaps over 1.2 eV, it missed the refractive index measured below the gap by 3% on average, while Abbe numbers were about a quarter too high, and absorption near the edge was often only half the measured."}, "notes": ["The onsets share the error of HSE06's gap. In our tests on 150 semiconductors to which it gave 1 to 4 eV, HSE06 missed the measured gap by 0.3 eV on average, and was up to about 1 eV too narrow in ionic ones.", "The remaining notes are on the crystal's structure and ground state.", "The gap in r²SCAN+rVV10 is typically 20 to 30% too narrow, by our tests."], "caution": "Some of these results are doubtful; see the notes after them.", "values": {"refractive_index_at_long_wavelengths": 2.31, "electronic_permittivity": 5.33, "refractive_index_at_589_nm": 2.47, "refractive_index_at_589_nm_by_polarisation": {"across c": 2.5, "along c": 2.4}, "birefringence_at_long_wavelengths": 0.072, "birefringence_at_589_nm": 0.108, "abbe_number": null, "onset_of_direct_absorption_at_1_per_μm_eV": 3.18, "onset_above_band_gap_eV": 0.7, "onset_of_direct_absorption_at_10_per_μm_eV": 3.35, "direct_absorption_at_589_nm_per_μm": 0, "efficiency_of_an_ideal_solar_cell_0.5_μm_thick_by_direct_absorption_percent": 3.8}, "structure": {"cell": {"a": 8.33, "c": 24.895}, "sites": [["Cs", "3a", 0, 0, 0], ["Cs", "9e", 0.5, 0, 0], ["Y", "9d", 0.5, 0, 0.5], ["Sc", "3b", 0, 0, 0.5], ["Se", "6c", 0, 0, 0.2295], ["Se", "18h", 0.1613, 0.8387, 0.5612]], "relaxed_in": "r²SCAN+rVV10", "starting_structure": "a calculated one from the Alexandria database"}, "ground_state": {"method": "r²SCAN+rVV10", "program": "dft", "energy_above_hull_meV_per_atom": 8, "magnetic_order": "none"}, "notes_on_the_results": {"notes": ["Every transition is moved up by 0.52 eV, which makes the least direct gap 2.48 eV, as in HSE06. That is also its band gap. The calculated cell is nearly 4 copies of a smaller one, whose bands it folds together, so the least direct gap here may be an indirect gap of that smaller cell.", "The transition across r²SCAN+rVV10's least direct gap, at Γ in this cell's folded zone, is forbidden or nearly so: its Kane energy 2|p|²/m is under 0.01 eV. The first transition at that point whose mean Kane energy is 1 eV or more lies 0.77 eV higher.", "Direct absorption that is under 1 per μm, but can still matter in a thick piece, begins at the least direct gap of 2.48 eV.", "The polarisations' onsets lie close together: their spread, from where one reaches 1 per μm to where all do, is 0.07 eV.", "Up to 9 eV, the mean ε₂, smoothed by 0.1 eV, has peaks of 6.6 at 3.8 eV and 7.9 at 7.0 eV.", "The mean index rises by 0.1534 from 656 to 486 nm, for an Abbe number of 9.6, which doesn't count, since the crystal absorbs at or near those wavelengths.", "Sunlight (AM1.5G) offers 6.5 mA/cm² above the band gap of 2.48 eV, of which a film 500 nm thick on a mirror, with no reflection at its front, absorbs 1.9. With only the radiative loss of a perfect absorber with that gap, a film's efficiency would be 3.8%.", "Spin–orbit coupling, which is left out, narrows the band gap by 0.16 eV, and may move the onsets by as much."]}, "run_times": {"this_property": ["HSE06 single point with band energies (16 atoms, 25 k-points, bands at 2 k-points): 77 s on 16 vCPUs (Intel Xeon).", "r²SCAN+rVV10 single point with independent-particle optics (16 atoms, 50 k-points, 211 bands, k·p interpolation between the k-points): 2.7 min on 4 vCPUs (Intel Xeon).", "r²SCAN+rVV10 single point with independent-particle optics (16 atoms, 50 k-points, 1 k-point for the optics, 51 empty bands): 64 s on 4 vCPUs (Intel Xeon).", "Together these used 36 vCPU-minutes."]}}